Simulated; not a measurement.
{"formula": "BiOI", "space_group": "P4/nmm", "property": "one free layer's structure and bands, and the energy to peel it off the crystal", "method": {"name": "r²SCAN+rVV10, with HSE06 for the gap that is marked so", "program": "dft", "known_error": "In our tests its exfoliation energies lay within the wide scatter of measurements for three crystals and 35% under the one measurement for a fourth, the gaps of 11 monolayers were on average a fifth narrower than tunnelling spectra give on a substrate (which itself narrows them), and the ionisation energies of three dichalcogenides were within 0.15 eV of the usual values on a substrate, so that with the narrow gaps their affinities came out 0.4 to 0.6 eV too large, while wide-gap BN's ionisation energy was 1.5 eV too small. Those tests were all without HSE06."}, "notes": ["The layer's other figures leave out spin–orbit coupling.", "The shortest contact between the crystal's layers is I–I.", "The layer was relaxed with about 14 Å of vacuum between its images, keeping its symmetry, and wasn't tested for distortions or unstable vibrations. Its cell is converged to about 0.3% by its stress, with any steps made between relaxations in fixed cells.", "The space group and the ground state are the bulk crystal's, as are the sizes of the errors in the later notes, though their warnings about the method hold for the layer too.", "The remaining notes are on the crystal's structure and ground state.", "The gap in r²SCAN+rVV10 is typically 20 to 30% too narrow, by our tests.", "With spin–orbit coupling a gap in r²SCAN+rVV10 is usually too narrow, so it needn't be nearer the real one than the gap without."], "caution": "Some of these results are doubtful; see the notes after them.", "values": {"exfoliation_energy_meV_per_Å2": 17.4, "exfoliation_energy_meV_per_atom": 46, "layer_band_gap_eV": 1.91, "layer_gap_is_direct": false, "layer_least_direct_gap_eV": 2.32, "layer_valence_top_at": "a point near X", "layer_conduction_bottom_at": "Γ", "layer_band_gap_hse06_eV": 2.34, "layer_band_gap_with_spin_orbit_eV": 1.52, "layer_ionisation_energy_eV": 6.6, "layer_electron_affinity_eV": 4.69, "layer_magnetic_order": "none", "layer_thickness_between_outermost_nuclei_Å": 6.14, "layer_strain_when_freed_percent": 0.0, "layer_spacing_in_the_crystal_Å": 9.24, "shortest_contact_between_layers_Å": 4.21}, "structure": {"free_layer": {"layer_group_in_its_standard_setting": "p4/nmm", "cell": {"a": 3.99, "b": 3.99, "gamma": 90.0}, "columns": ["element", "x", "y", "height_Å"], "atoms": [["Bi", 0.5, 0.5, -1.219], ["Bi", 0.0, 0.0, 1.219], ["O", 0.0, 0.5, 0.0], ["O", 0.5, 0.0, 0.0], ["I", 0.0, 0.0, -3.069], ["I", 0.5, 0.5, 3.069]], "relaxed_in": "r²SCAN+rVV10"}, "bulk_crystal": {"origin_choice": 2, "cell": {"a": 3.99, "c": 9.239}, "sites": [["Bi", "2c", 0.25, 0.25, 0.1319], ["O", "2a", 0.75, 0.25, 0], ["I", "2c", 0.25, 0.25, 0.6689]], "relaxed_in": "r²SCAN+rVV10", "starting_structure": "a measured one from the Crystallography Open Database"}}, "ground_state": {"method": "r²SCAN+rVV10", "program": "dft", "energy_above_hull_meV_per_atom": 0, "magnetic_order": "none"}, "notes_on_the_results": {"notes": ["Where the edges lie is less sure than the gap, since other valleys may come close.", "In HSE06, by the DFT code, at the same positions and without spin–orbit coupling, the layer's gap is 2.34 eV, indirect by 0.45 eV. The crystal's gap in HSE06 is 2.33 eV.", "In the DFT code's r²SCAN+rVV10, the layer's gap is 1.52 eV with spin–orbit coupling and 1.91 eV without."]}, "run_times": {"this_property": ["r²SCAN+rVV10 single point, 5 runs (6 atoms): from 5 s (108 k-points) to 10 s (36 k-points, cell with vacuum) on 4 vCPUs (AMD EPYC), summing to 41 s.", "r²SCAN+rVV10 relaxation in a fixed cell, 2 runs (6 atoms, 36 k-points, cell with vacuum): 11 s (5 steps) and 15 s (4 steps) on 4 vCPUs (AMD EPYC).", "r²SCAN+rVV10 single point with band energies, 12 runs (6 atoms, cell with vacuum): from 8 s (36 k-points, bands at 10 k-points) to 15 s (32 k-points, bands at 48 k-points) on 4 vCPUs (AMD EPYC), summing to 2.2 min.", "HSE06 single point with band energies, 2 runs (6 atoms, bands at 2 k-points): 15 s (64 k-points) and 17 s (36 k-points) on 16 vCPUs (AMD EPYC).", "r²SCAN+rVV10+SOC single point with band energies, 2 runs (6 atoms, 25 k-points, cell with vacuum): 7 s (bands at 13 k-points) and 8 s (with a search for the band edges over many further k-points) on 16 vCPUs (AMD EPYC).", "Together these used 26 vCPU-minutes."]}}